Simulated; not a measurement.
{"formula": "Y2Pt4ZnAl3", "space_group": "P-4m2", "property": "electric field gradients and quadrupole couplings", "method": {"name": "r²SCAN", "program": "our DFT code", "known_error": "In our tests on 74 crystals, 83 quadrupole couplings of various elements lay typically 10% from the measured ones, and within 25% four times in five, though small ones can be far off."}, "notes": ["The gradients are for atoms at rest. Vzz is the tensor's principal value of largest size. A coupling is the size of eQVzz/h, for the isotope's tabulated quadrupole moment Q (Stone, IAEA, INDC(NDS)-0833, 2021). A site's number counts its element's sites in the structure's order. The gradients are calculated with harder PAW data than usual, which can change the gradients at elements other than Pt by about a tenth.", "Spin–orbit coupling is left out, which can move the gradients at and beside Pt. In our tests it moved some heavy elements' by next to nothing, and Bi's in Bi₂Se₃ by over half.", "At Y, Zn, Al1 and Al2, a coarser mesh of k-points may change the gradient by up to a quarter, or by 0.04 × 10²¹ V/m² where it is small."], "caution": "Some of these results are doubtful; see the notes after them.", "values": {"sites": {"Y": {"Vzz_1e21_V_per_m2": 5.26, "asymmetry": 0.08}, "Zn": {"Vzz_1e21_V_per_m2": -1.76, "asymmetry": 0.0, "isotope": "67Zn", "quadrupole_coupling_size_MHz": 5.18, "highest_NQR_line_MHz": 1.55}, "Al1": {"Vzz_1e21_V_per_m2": -1.3, "asymmetry": 0.0, "isotope": "27Al", "quadrupole_coupling_size_MHz": 4.59, "highest_NQR_line_MHz": 1.38}, "Al2": {"Vzz_1e21_V_per_m2": -1.7, "asymmetry": 0.02, "isotope": "27Al", "quadrupole_coupling_size_MHz": 6.03, "highest_NQR_line_MHz": 1.81}}}, "structure": {"cell": {"a": 4.099, "c": 10.788}, "sites": [["Y", "2g", 0, 0.5, 0.2544], ["Pt", "1a", 0, 0, 0], ["Pt", "1b", 0.5, 0.5, 0], ["Pt", "2g", 0, 0.5, 0.6428], ["Zn", "1c", 0.5, 0.5, 0.5], ["Al", "1d", 0, 0, 0.5], ["Al", "2g", 0, 0.5, 0.8695]], "relaxed_in": "r²SCAN", "starting_structure": "a calculated one from the Alexandria database"}, "ground_state": {"method": "r²SCAN", "program": "our DFT code", "energy_above_hull_meV_per_atom": 23, "magnetic_order": "none"}, "notes_on_the_results": {"notes": ["At Pt1, a coarser mesh of k-points changes the gradient by 8%.", "At Pt3, a coarser mesh of k-points changes the gradient by 5%.", "By Löwdin's projections, Pt1's d orbitals hold 9.01 electrons, and dxy + dx²−y² − (dxz + dyz)/2 − dz² is −0.08, with z along the axis of Vzz; Pt2's d orbitals hold 9.01 electrons, and dxy + dx²−y² − (dxz + dyz)/2 − dz² is −0.07, with z along the axis of Vzz; Pt3's d orbitals hold 9.12 electrons, and dxy + dx²−y² − (dxz + dyz)/2 − dz² is +0.04, with z along the axis of Vzz. These counts move charge from anions to cations, so they compare only between sites with like neighbours, and to about 0.03 electron. A positive imbalance makes Vzz more positive, but uneven p orbitals, which aren't counted, often outweigh it.", "The gradient at Pt1, Pt2 and Pt3 is what is left of large parts that cancel. In our repeats of gradients over 0.3 × 10²¹ V/m² that passed our other checks, our DFT code's and VASP's sizes differed by over a quarter at 3 of 36 sites of Pd and 12 of 55 of Pt.", "Where the asymmetry is near 1, Vzz's sign and axis say little."]}, "run_times": {"this_property": ["Our DFT code, r²SCAN single point with electric field gradients (10 atoms, 2,250 k-points, 800 eV cutoff): 90 s on 16 vCPUs (AMD EPYC).", "Our DFT code, r²SCAN single point with electric field gradients (10 atoms, 968 k-points, 800 eV cutoff): 2.0 min on 4 vCPUs (AMD EPYC).", "Our DFT code, r²SCAN single point (10 atoms, 486 k-points): 32 s on 4 vCPUs (AMD EPYC).", "Together these used 34 vCPU-minutes."]}}